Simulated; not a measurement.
{"formula": "CsAgB2Br8", "space_group": "P-3", "property": "relaxed structure and formation energy", "method": {"name": "r²SCAN+rVV10", "program": "dft"}, "notes": ["The hull is built from a list of measured and predicted phases of these elements, in the same method. Most of those were relaxed by a learned potential and then loosely by DFT, which in a few left the potential's cell as it was.", "In our tests the cohesive energies of 22 transition metals missed by 0.4 eV per atom on average, and a compound carries its elements' errors in proportion.", "A label such as Br1 counts that element's sites, in the structure's order.", "Our list of phases has no other structure of this formula, so none was compared.", "r²SCAN+rVV10 puts Cu's and Ag's filled d levels too high, so such a compound's gap is typically 1 to 2 eV too narrow, and can close."], "values": {"formation_energy_eV_per_atom": -0.809, "energy_above_hull_meV_per_atom": 10, "cohesive_energy_eV_per_atom": 3.18, "band_gap_eV": 3.78, "gap_is_direct": false, "least_direct_gap_eV": 3.95, "density_g_per_cm3": 4.47, "volume_Å3_per_atom": 27.89, "magnetic_order": "none", "dimensions_of_bonding": 3, "is_polar": false, "nearest_neighbours_Å": {"B–Br": 2.02, "Ag–Br": 2.88, "Cs–Br": 3.72}, "neighbours": {"Cs": "12 Br (6 at 3.72 and 6 at 3.80 Å) [CsBr₁₂ cuboctahedron]", "Ag": "6 Br at 2.88 Å [AgBr₆ octahedron]", "B": "4 Br (1 at 2.02 and 3 at 2.03 Å)", "Br1": "1 B at 2.02 Å and 3 Cs at 3.72 Å", "Br2": "1 B at 2.03 Å, 1 Ag at 2.88 Å (B–Br–Ag 126°) and 1 Cs at 3.80 Å"}, "lowest_mixture_of_other_formulas": [{"formula": "CsBBr4", "space_group": "P2_1/c", "share_of_atoms": 0.5, "formation_energy_eV_per_atom": -1.124, "structure_is_by_analogy": true}, {"formula": "BBr3", "space_group": "P6_3/m", "share_of_atoms": 0.333, "formation_energy_eV_per_atom": -0.555, "structure_is_from": "the Materials Project"}, {"formula": "AgBr", "space_group": "Fm-3m", "share_of_atoms": 0.167, "formation_energy_eV_per_atom": -0.436, "structure_is_from": "the Materials Project"}], "energy_above_that_mixture_meV_per_atom": 10}, "structure": {"cell": {"a": 6.418, "c": 9.384}, "sites": [["Cs", "1a", 0, 0, 0], ["Ag", "1b", 0, 0, 0.5], ["B", "2d", "1/3", "2/3", 0.2497], ["Br", "2d", "1/3", "2/3", 0.0348], ["Br", "6g", 0.0255, 0.375, 0.3193]], "relaxed_in": "r²SCAN+rVV10", "before_relaxation": {"source": "a calculated one from the Alexandria database", "space_group": "P-3", "cell": {"a": 6.589, "c": 10.18}, "sites": [["Cs", "1a", 0, 0, 0], ["Ag", "1b", 0, 0, 0.5], ["B", "2d", "1/3", "2/3", 0.2626], ["Br", "2d", "1/3", "2/3", 0.0625], ["Br", "6g", 0.0374, 0.3746, 0.3254]]}}, "notes_on_the_results": {"notes": ["DFT reaches this structure both by itself and after a learned potential has taken the relaxation's first steps. No distortion of lower symmetry was looked for, except any that an order of spins or orbitals brings, so the crystal may be unstable against one.", "Through its 6 Br, Ag shares corners with 6 B. Through its 4 Br, B shares corners with 3 Ag. That count leaves out Cs.", "The formation energy is relative to bcc Cs, fcc Ag, α-rhombohedral B and solid Br₂.", "No moments survive from a start with parallel spins.", "The band gap is indirect, from L to Γ. The least direct gap lies at Γ."], "on_the_method": {"known_error": "On compounds with a large volume per atom in our tests, it missed measured formation enthalpies by 0.06 eV per atom and volumes by 1.7% on average. Its competing phases and elements may have used any of our builds. Put on one zero, their energies agreed within 0.13 meV per atom in nine of ten, but about one magnetic run in fifty ended in another state."}}, "run_times": {"relaxation_and_ground_state": ["The learned potential PET-MAD, first guess at the structure, which DFT may not use (12 atoms): 17 s on 4 vCPUs (Intel Xeon).", "r²SCAN+rVV10 single point, 2 runs (12 atoms, 24 k-points, spin-polarised): 14 to 15 s each on 4 vCPUs (Intel Xeon).", "r²SCAN+rVV10 single point (12 atoms, 150 k-points): 7 s on 16 vCPUs (Intel Xeon).", "r²SCAN+rVV10 relaxation, 3 runs (12 atoms): from 11 s (18 k-points, 2 steps) to 23 s (24 k-points, 6 steps) on 4 vCPUs (Intel Xeon), summing to 48 s.", "r²SCAN+rVV10 single point with band energies (12 atoms, 24 k-points, bands at 39 k-points): 8 s on 16 vCPUs (Intel Xeon).", "r²SCAN+rVV10 single point with band energies (12 atoms, 24 k-points, bands at 11 k-points): 14 s on 4 vCPUs (Intel Xeon).", "Together these used 11 vCPU-minutes."]}}